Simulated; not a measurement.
{"material": "Si₀.₂₈₁₂₅Ge₀.₇₁₈₇₅/Si₀.₇₅Ge₀.₂₅ on Si₀.₇₅Ge₀.₂₅(001)", "family": "junctions of silicon, germanium and tin", "design": {"substrate": "Si0.75Ge0.25", "face": "001", "first": "Si0.28125Ge0.71875", "second": "Si0.75Ge0.25"}, "junction": "Si₀.₂₈₁₂₅Ge₀.₇₁₈₇₅/Si₀.₇₅Ge₀.₂₅ on Si₀.₇₅Ge₀.₂₅(001)", "substrate": "Si0.75Ge0.25", "face": "001", "method": "VASP. Each layer is strained to the substrate's lattice and relaxed in r²SCAN+rVV10. Its band edges are HSE06's, plus the shift that spin–orbit coupling gives the valence edge in r²SCAN. A superlattice of the two, relaxed in r²SCAN, lines them up. An alloy's conduction edge is the centre of its lowest unfolded valley. Its valence edge comes from the centre of its cell's three top levels, split again by the standard three-band formula, with its parents' calculated splitting under this strain and the cell's own strength of spin–orbit coupling.", "check_against_measurements": {"summary": "Against 19 measured junctions on (001), the barrier for holes missed by 0.10 eV on average, which passed narrowly. Most were measured by only one laboratory each, 17 have pure silicon as one side, and only three differ in tin, by up to 10%. The four barriers for electrons all join silicon to alloys with at most 35% germanium, so those in germanium-rich or tin alloys are unchecked, as are junctions of germanium with its tin alloys, the (110) face and the gaps.", "properties": {"barrier for holes": {"bar": "met", "least_change_taken_as_resolved": "0.2 eV"}, "barrier for electrons": {"bar": "missed, with only four measured junctions against the six needed, though those were 0.05 eV off on average", "least_change_taken_as_resolved": "0.2 eV"}}}, "limits": "The atoms are at rest and the interfaces abrupt. Each layer is taken as coherent and uniform, whether or not it could be grown so. This method's gaps are mostly too small, by up to about 0.3 eV in cubic III–V compounds, 0.5 in cubic II–VI ones and 0.9 in ZnO, so it can close a narrow gap that is really open. Against the centre of the top levels in cells of 256 atoms, in r²SCAN without spin–orbit coupling, an alloy's valence edge was mostly within 0.04 eV, but up to 0.12 too low in alloys of very unlike anions, whose highest, partly localised level lay up to 0.18 above it. The small cell also mixes the valleys, so the conduction edge can lie 0.3 eV above the cell's lowest level, and is then uncertain by about 0.1.", "definition": "A barrier is the step in energy that a carrier meets in passing from the first layer into the second, as the mean of the superlattice's two interfaces. For electrons it is the second layer's conduction edge less the first's, and for holes the first layer's valence edge less the second's.", "barriers_eV": {"HSE06": {"electrons": -0.216, "holes": 0.449}, "HSE06 with spin–orbit coupling": {"electrons": -0.216, "holes": 0.485}}, "alignment_as_calculated": "of type II, with electrons in the second layer and holes in the first, whose edges lie 0.53 eV apart", "first_layer": {"material": "Si0.28125Ge0.71875", "cell": "one special quasirandom structure of 32 atoms", "unstrained_a_by_Vegards_law_A": 5.589, "mean_strain_in_plane_percent": -1.84, "strain_along_growth_axis_percent": 1.12, "mean_tensile_stress_in_plane_GPa": -2.9, "mean_bond_lengths_A": {"Ge–Ge": 2.422, "Si–Ge": 2.382, "Si–Si": 2.349}, "band_gap_eV": {"HSE06": 0.827, "HSE06 with spin–orbit coupling": 0.75}, "HSE06_valleys_above_conduction_edge_eV": {"Δ": [0.0, 0.0, 0.25], "X": [0.15, 0.12, 0.35], "L": [0.32, 0.33, 0.29, 0.31], "Γ": [1.13]}, "splitting_of_top_two_valence_bands_from_its_parents_under_this_strain_eV": 0.105, "small_cells_own_highest_level_above_the_valence_edge_eV": -0.004, "structure_before_relaxing": {"cell_A": [[7.758, 0.0, 0.0], [0.0, 7.758, 0.0], [0.0, 0.0, 11.375]], "symbols": ["Si", "Si", "Si", "Ge", "Ge", "Si", "Ge", "Ge", "Ge", "Ge", "Ge", "Si", "Ge", "Ge", "Ge", "Si", "Ge", "Si", "Ge", "Ge", "Ge", "Ge", "Ge", "Ge", "Si", "Ge", "Ge", "Ge", "Ge", "Ge", "Ge", "Si"], "positions_A": [[0.0, 0.0, 0.711], [1.94, 0.0, 2.133], [1.94, 1.94, 3.555], [0.0, 1.94, 4.977], [0.0, 0.0, 6.399], [1.94, 0.0, 7.82], [1.94, 1.94, 9.242], [0.0, 1.94, 10.664], [0.0, 3.879, 0.711], [1.94, 3.879, 2.133], [1.94, 5.819, 3.555], [0.0, 5.819, 4.977], [0.0, 3.879, 6.399], [1.94, 3.879, 7.82], [1.94, 5.819, 9.242], [0.0, 5.819, 10.664], [3.879, 0.0, 0.711], [5.819, 0.0, 2.133], [5.819, 1.94, 3.555], [3.879, 1.94, 4.977], [3.879, 0.0, 6.399], [5.819, 0.0, 7.82], [5.819, 1.94, 9.242], [3.879, 1.94, 10.664], [3.879, 3.879, 0.711], [5.819, 3.879, 2.133], [5.819, 5.819, 3.555], [3.879, 5.819, 4.977], [3.879, 3.879, 6.399], [5.819, 3.879, 7.82], [5.819, 5.819, 9.242], [3.879, 5.819, 10.664]]}, "structure_after_relaxing": {"cell_A": [[7.758, 0.0, 0.0], [0.0, 7.758, 0.0], [0.0, 0.0, 11.303]], "symbols": ["Si", "Si", "Si", "Ge", "Ge", "Si", "Ge", "Ge", "Ge", "Ge", "Ge", "Si", "Ge", "Ge", "Ge", "Si", "Ge", "Si", "Ge", "Ge", "Ge", "Ge", "Ge", "Ge", "Si", "Ge", "Ge", "Ge", "Ge", "Ge", "Ge", "Si"], "positions_A": [[0.005, -0.024, 0.734], [1.913, 0.012, 2.115], [1.938, 1.915, 3.488], [0.029, 1.932, 4.91], [0.03, -0.027, 6.358], [1.939, -0.012, 7.782], [1.935, 1.909, 9.172], [0.004, 1.901, 10.624], [0.009, 3.902, 0.683], [1.961, 3.865, 2.115], [1.913, 5.845, 3.523], [0.005, 5.827, 4.934], [0.004, 3.905, 6.322], [1.931, 3.891, 7.782], [1.94, 5.851, 9.223], [0.009, 5.854, 10.627], [3.876, -0.028, 0.741], [5.846, -0.012, 2.093], [5.819, 1.91, 3.491], [3.849, 1.923, 4.91], [3.848, 0.0, 6.381], [5.818, -0.008, 7.776], [5.823, 1.936, 9.195], [3.874, 1.954, 10.624], [3.869, 3.906, 0.691], [5.797, 3.892, 2.091], [5.847, 5.85, 3.528], [3.876, 5.834, 4.934], [3.876, 3.878, 6.347], [5.828, 3.888, 7.777], [5.819, 5.824, 9.246], [3.87, 5.808, 10.627]]}}, "second_layer": {"material": "Si0.75Ge0.25", "cell": "one special quasirandom structure of 32 atoms", "unstrained_a_by_Vegards_law_A": 5.486, "mean_strain_in_plane_percent": 0.0, "strain_along_growth_axis_percent": -0.18, "mean_tensile_stress_in_plane_GPa": 0.2, "mean_bond_lengths_A": {"Ge–Ge": 2.429, "Si–Ge": 2.39, "Si–Si": 2.358}, "band_gap_eV": {"HSE06": 1.059, "HSE06 with spin–orbit coupling": 1.02}, "HSE06_valleys_above_conduction_edge_eV": {"Δ": [0.03, 0.04, 0.0], "X": [0.12, 0.16, 0.09], "L": [0.78, 0.79, 0.78, 0.79], "Γ": [2.09]}, "splitting_of_top_two_valence_bands_from_its_parents_under_this_strain_eV": 0.0, "small_cells_own_highest_level_above_the_valence_edge_eV": 0.005, "structure_before_relaxing": {"cell_A": [[7.758, 0.0, 0.0], [0.0, 7.758, 0.0], [0.0, 0.0, 10.972]], "symbols": ["Si", "Si", "Si", "Ge", "Ge", "Si", "Si", "Si", "Si", "Si", "Si", "Si", "Ge", "Si", "Ge", "Si", "Si", "Si", "Si", "Si", "Ge", "Si", "Si", "Si", "Si", "Ge", "Ge", "Si", "Si", "Ge", "Si", "Si"], "positions_A": [[0.0, 0.0, 0.686], [1.94, 0.0, 2.057], [1.94, 1.94, 3.429], [0.0, 1.94, 4.8], [0.0, 0.0, 6.172], [1.94, 0.0, 7.543], [1.94, 1.94, 8.915], [0.0, 1.94, 10.286], [0.0, 3.879, 0.686], [1.94, 3.879, 2.057], [1.94, 5.819, 3.429], [0.0, 5.819, 4.8], [0.0, 3.879, 6.172], [1.94, 3.879, 7.543], [1.94, 5.819, 8.915], [0.0, 5.819, 10.286], [3.879, 0.0, 0.686], [5.819, 0.0, 2.057], [5.819, 1.94, 3.429], [3.879, 1.94, 4.8], [3.879, 0.0, 6.172], [5.819, 0.0, 7.543], [5.819, 1.94, 8.915], [3.879, 1.94, 10.286], [3.879, 3.879, 0.686], [5.819, 3.879, 2.057], [5.819, 5.819, 3.429], [3.879, 5.819, 4.8], [3.879, 3.879, 6.172], [5.819, 3.879, 7.543], [5.819, 5.819, 8.915], [3.879, 5.819, 10.286]]}, "structure_after_relaxing": {"cell_A": [[7.758, 0.0, 0.0], [0.0, 7.758, 0.0], [0.0, 0.0, 10.953]], "symbols": ["Si", "Si", "Si", "Ge", "Ge", "Si", "Si", "Si", "Si", "Si", "Si", "Si", "Ge", "Si", "Ge", "Si", "Si", "Si", "Si", "Si", "Ge", "Si", "Si", "Si", "Si", "Ge", "Ge", "Si", "Si", "Ge", "Si", "Si"], "positions_A": [[0.004, 0.008, 0.691], [1.947, -0.003, 2.044], [1.967, 1.939, 3.381], [0.002, 1.931, 4.744], [0.004, -0.018, 6.189], [1.944, 0.024, 7.559], [1.944, 1.939, 8.907], [0.011, 1.937, 10.267], [0.024, 3.873, 0.664], [1.943, 3.882, 2.037], [1.944, 5.82, 3.403], [0.031, 5.826, 4.774], [0.025, 3.896, 6.16], [1.967, 3.855, 7.538], [1.947, 5.819, 8.914], [-0.016, 5.822, 10.293], [3.875, 0.003, 0.685], [5.811, 0.023, 2.03], [5.79, 1.919, 3.407], [3.874, 1.955, 4.767], [3.875, 0.006, 6.167], [5.814, -0.003, 7.576], [5.816, 1.92, 8.933], [3.87, 1.933, 10.272], [3.856, 3.877, 0.659], [5.816, 3.854, 2.023], [5.815, 5.84, 3.431], [3.848, 5.802, 4.793], [3.855, 3.872, 6.14], [5.789, 3.883, 7.554], [5.812, 5.839, 8.94], [3.896, 5.826, 10.298]]}}, "superlattice_before_relaxing": {"cell_A": [[7.758, 0.0, 0.0], [0.0, 7.758, 0.0], [0.0, 0.0, 33.383]], "symbols": ["Si", "Si", "Si", "Ge", "Ge", "Si", "Ge", "Ge", "Ge", "Ge", "Ge", "Si", "Ge", "Ge", "Ge", "Si", "Ge", "Si", "Ge", "Ge", "Ge", "Ge", "Ge", "Ge", "Si", "Ge", "Ge", "Ge", "Ge", "Ge", "Ge", "Si", "Si", "Si", "Si", "Ge", "Ge", "Ge", "Ge", "Si", "Ge", "Si", "Ge", "Ge", "Si", "Ge", "Ge", "Ge", "Si", "Si", "Si", "Ge", "Ge", "Si", "Si", "Si", "Si", "Si", "Si", "Si", "Ge", "Si", "Ge", "Si", "Si", "Si", "Si", "Si", "Ge", "Si", "Si", "Si", "Si", "Ge", "Ge", "Si", "Si", "Ge", "Si", "Si", "Si", "Si", "Si", "Ge", "Si", "Si", "Si", "Si", "Si", "Si", "Si", "Si", "Si", "Ge", "Ge", "Si"], "positions_A": [[0.005, 7.735, 0.734], [1.913, 0.012, 2.115], [1.938, 1.915, 3.488], [0.029, 1.932, 4.91], [0.03, 7.732, 6.358], [1.939, 7.746, 7.782], [1.935, 1.909, 9.172], [0.004, 1.901, 10.624], [0.009, 3.902, 0.683], [1.961, 3.865, 2.115], [1.913, 5.845, 3.523], [0.005, 5.827, 4.934], [0.004, 3.905, 6.322], [1.931, 3.891, 7.782], [1.94, 5.851, 9.223], [0.009, 5.854, 10.627], [3.876, 7.731, 0.741], [5.846, 7.746, 2.093], [5.819, 1.91, 3.491], [3.849, 1.923, 4.91], [3.848, 0.0, 6.381], [5.818, 7.75, 7.776], [5.823, 1.936, 9.195], [3.874, 1.954, 10.624], [3.869, 3.906, 0.691], [5.797, 3.892, 2.091], [5.847, 5.85, 3.528], [3.876, 5.834, 4.934], [3.876, 3.878, 6.347], [5.828, 3.888, 7.777], [5.819, 5.824, 9.246], [3.87, 5.808, 10.627], [0.005, 7.735, 12.037], [1.913, 0.012, 13.418], [1.938, 1.915, 14.791], [0.029, 1.932, 16.213], [0.009, 3.902, 11.986], [1.961, 3.865, 13.418], [1.913, 5.845, 14.826], [0.005, 5.827, 16.237], [3.876, 7.731, 12.044], [5.846, 7.746, 13.396], [5.819, 1.91, 14.794], [3.849, 1.923, 16.213], [3.869, 3.906, 11.994], [5.797, 3.892, 13.393], [5.847, 5.85, 14.83], [3.876, 5.834, 16.237], [0.004, 0.008, 17.645], [1.947, 7.756, 18.998], [1.967, 1.939, 20.335], [0.002, 1.931, 21.698], [0.004, 7.74, 23.143], [1.944, 0.024, 24.513], [1.944, 1.939, 25.861], [0.011, 1.937, 27.221], [0.024, 3.873, 17.618], [1.943, 3.882, 18.991], [1.944, 5.82, 20.357], [0.031, 5.826, 21.728], [0.025, 3.896, 23.114], [1.967, 3.855, 24.492], [1.947, 5.819, 25.868], [7.742, 5.822, 27.247], [3.875, 0.003, 17.639], [5.811, 0.023, 18.984], [5.79, 1.919, 20.361], [3.874, 1.955, 21.721], [3.875, 0.006, 23.122], [5.814, 7.755, 24.53], [5.816, 1.92, 25.887], [3.87, 1.933, 27.226], [3.856, 3.877, 17.613], [5.816, 3.854, 18.977], [5.815, 5.84, 20.385], [3.848, 5.802, 21.748], [3.855, 3.872, 23.094], [5.789, 3.883, 24.508], [5.812, 5.839, 25.894], [3.896, 5.826, 27.252], [0.004, 0.008, 28.597], [1.947, 7.756, 29.95], [1.967, 1.939, 31.288], [0.002, 1.931, 32.651], [0.024, 3.873, 28.571], [1.943, 3.882, 29.944], [1.944, 5.82, 31.31], [0.031, 5.826, 32.681], [3.875, 0.003, 28.592], [5.811, 0.023, 29.937], [5.79, 1.919, 31.313], [3.874, 1.955, 32.673], [3.856, 3.877, 28.566], [5.816, 3.854, 29.929], [5.815, 5.84, 31.338], [3.848, 5.802, 32.7]]}, "superlattice_after_relaxing": {"cell_A": [[7.758, 0.0, 0.0], [0.0, 7.758, 0.0], [0.0, 0.0, 33.383]], "symbols": ["Si", "Si", "Si", "Ge", "Ge", "Si", "Ge", "Ge", "Ge", "Ge", "Ge", "Si", "Ge", "Ge", "Ge", "Si", "Ge", "Si", "Ge", "Ge", "Ge", "Ge", "Ge", "Ge", "Si", "Ge", "Ge", "Ge", "Ge", "Ge", "Ge", "Si", "Si", "Si", "Si", "Ge", "Ge", "Ge", "Ge", "Si", "Ge", "Si", "Ge", "Ge", "Si", "Ge", "Ge", "Ge", "Si", "Si", "Si", "Ge", "Ge", "Si", "Si", "Si", "Si", "Si", "Si", "Si", "Ge", "Si", "Ge", "Si", "Si", "Si", "Si", "Si", "Ge", "Si", "Si", "Si", "Si", "Ge", "Ge", "Si", "Si", "Ge", "Si", "Si", "Si", "Si", "Si", "Ge", "Si", "Si", "Si", "Si", "Si", "Si", "Si", "Si", "Si", "Ge", "Ge", "Si"], "positions_A": [[0.018, 7.742, 0.719], [1.916, 0.023, 2.105], [1.939, 1.915, 3.484], [0.027, 1.931, 4.901], [0.03, 7.727, 6.347], [1.938, 7.743, 7.777], [1.935, 1.907, 9.171], [0.005, 1.899, 10.63], [0.008, 3.895, 0.667], [1.966, 3.852, 2.091], [1.918, 5.841, 3.496], [0.005, 5.826, 4.91], [0.003, 3.909, 6.311], [1.931, 3.892, 7.777], [1.94, 5.851, 9.224], [0.008, 5.854, 10.632], [3.864, 7.761, 0.706], [5.843, 7.75, 2.06], [5.82, 1.905, 3.474], [3.852, 1.922, 4.901], [3.849, -0.003, 6.373], [5.82, 7.747, 7.774], [5.823, 1.936, 9.195], [3.874, 1.953, 10.63], [3.871, 3.877, 0.654], [5.792, 3.886, 2.068], [5.842, 5.853, 3.499], [3.877, 5.833, 4.918], [3.878, 3.879, 6.338], [5.829, 3.89, 7.774], [5.819, 5.822, 9.25], [3.87, 5.807, 10.633], [0.001, 7.732, 12.044], [1.91, 0.009, 13.42], [1.937, 1.906, 14.793], [0.036, 1.931, 16.23], [0.011, 3.903, 11.994], [1.961, 3.868, 13.434], [1.909, 5.854, 14.843], [0.005, 5.827, 16.275], [3.878, 7.728, 12.054], [5.849, 7.745, 13.414], [5.82, 1.915, 14.807], [3.841, 1.92, 16.226], [3.867, 3.907, 12.003], [5.797, 3.893, 13.4], [5.85, 5.844, 14.849], [3.875, 5.837, 16.26], [0.007, -0.013, 17.643], [1.943, 7.753, 19.002], [1.963, 1.94, 20.333], [0.0, 1.934, 21.698], [0.002, 7.741, 23.145], [1.945, 0.026, 24.516], [1.945, 1.941, 25.866], [0.011, 1.939, 27.225], [0.035, 3.893, 17.605], [1.942, 3.886, 18.991], [1.945, 5.819, 20.362], [0.029, 5.825, 21.728], [0.024, 3.898, 23.118], [1.969, 3.855, 24.493], [1.948, 5.818, 25.872], [7.742, 5.823, 27.252], [3.872, 0.005, 17.654], [5.814, 0.022, 18.98], [5.793, 1.923, 20.349], [3.876, 1.957, 21.713], [3.877, 0.009, 23.12], [5.813, 7.757, 24.536], [5.815, 1.921, 25.894], [3.87, 1.937, 27.234], [3.843, 3.874, 17.605], [5.816, 3.855, 18.953], [5.813, 5.836, 20.379], [3.849, 5.801, 21.749], [3.856, 3.871, 23.093], [5.787, 3.883, 24.514], [5.811, 5.84, 25.901], [3.896, 5.824, 27.26], [0.005, 0.01, 28.598], [1.948, 7.757, 29.951], [1.966, 1.936, 31.294], [0.006, 1.898, 32.669], [0.023, 3.873, 28.577], [1.939, 3.883, 29.954], [1.94, 5.825, 31.313], [0.037, 5.857, 32.701], [3.874, 0.005, 28.593], [5.81, 0.025, 29.933], [5.792, 1.908, 31.323], [3.872, 1.95, 32.68], [3.857, 3.878, 28.582], [5.821, 3.855, 29.948], [5.82, 5.854, 31.347], [3.844, 5.808, 32.699]]}, "run_times": ["r²SCAN+rVV10 relaxation of a strained layer in VASP, 2 runs (32 atoms): 1,072 to 1,095 s each on 16 vCPUs (AMD EPYC, Intel Xeon).", "r²SCAN and HSE06 levels of a strained layer in VASP, 2 runs (32 atoms): 1,542 to 2,833 s each on 16 vCPUs (AMD EPYC).", "r²SCAN levels of a strained layer, without and with spin–orbit coupling, in VASP, 2 runs (32 atoms): 342 to 600 s each on 16 vCPUs (AMD EPYC, Intel Xeon).", "r²SCAN relaxation of the superlattice in VASP (96 atoms): 393 s on 60 vCPUs (AMD EPYC)."]}